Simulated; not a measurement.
{"reaction": "CdI2 → CdI + I", "what": "Loss of I from cadmium diiodide as a radical, in the gas", "about": "Each species is calculated as one uncharged molecule in vacuum, in its lowest form found, whatever its form in a real solid, liquid or vapour. Molecules are chosen to fill series, and some have never been made.", "series": ["Loss of I from MI2 as a radical, in the gas", "Loss of X from CdX2 as a radical, in the gas"], "method": {"program": "The DFT code, in Gaussian basis sets, with all electrons and scalar relativity (X2C).", "structures": "Shapes, conformers and spins were searched with the learned potential OrbMol-v2. The lowest few of each spin were then relaxed in PBE0-D3(BJ), which also gave the harmonic vibrations. That used x2c-TZVPPall on C and H, and the energies' basis on other atoms.", "energies": "Single points on those structures, each with a search for lower electronic states, in x2c-TZVPPall (quadruple zeta from K on) with added diffuse functions, and with no counterpoise correction. Open shells are unrestricted, and so is a singlet where that lowers it. Each species has the spin that is lowest in ωB97M-V, which is the main method. ωB97M(2) is a double hybrid.", "CCSD(T)": "On restricted Hartree–Fock orbitals, in x2c-TZVPPall, plus MP2's change on going to x2c-QZVPPall with added diffuse functions. Hf to Hg instead have cc-pwCVTZ-PP and cc-pwCVQZ-PP, with core potentials. The valence is correlated, with any shells just under it, and the rest is frozen. It isn't extrapolated to a complete basis.", "thermal_terms": "An ideal gas at 1 bar, of rigid rotors with PBE0-D3(BJ)'s unscaled harmonic vibrations. The entropy of modes under about 100 cm⁻¹ is damped by Grimme's formula. Only one conformer counts, so entropies and free energies of floppy molecules are rough. All the methods share these terms, and the spin–orbit shift.", "charges_and_bond_orders": "Intrinsic charges and spin populations come from the DFT code's own form of intrinsic atomic orbitals, and bond orders are Wiberg–Mayer indices in similar orbitals.", "spin_orbit_coupling": "Its shift is that of self-consistent two-component PBE0, in a triple-zeta basis with spin–orbit core potentials on heavy atoms. A light degenerate radical has its first-order lowering instead, and a free F, Cl or Br atom has its hydride's shift plus that lowering (an atom's from the DFT code's built-in PBE atom)."}, "check_against_measurements": "On 36 measured main-group bond enthalpies (nearly all to H, halogens or alkyls, and none of them to Ga or In), ωB97M-V is off by a mean of 10 kJ/mol (3.1%), and passes the marks that were set beforehand. Its changes between like molecules are 18% off, and 40 of the 40 clear ones have the right sign. The other methods' mean errors are PBE0-D3(BJ) 4.7% on 39, r²SCAN-D4 5.4% on 39, ωB97M(2) 3.3%, CCSD(T) 3.3% on 38. Cases that the two ωB97M functionals were probably fitted to don't count for those.", "check_of_the_search": "Of 139 random reactions that were searched again, with 2.5 times the effort and other random starts, 0 of 263 species and 2 of 32 saddles came out over 4 kJ/mol lower. The largest fall in a barrier was 41 kJ/mol (13%). The reaction enthalpies moved by a mean of 0.1 kJ/mol (0.04%). That leaves out 1 whose repeat hadn't ended.", "products_less_reactants": {"enthalpy_at_298_K_kJ_per_mol": {"ωB97M-V": 275.8, "PBE0-D3(BJ)": 275.7, "r²SCAN-D4": 272.5, "ωB97M(2)": 283.0, "CCSD(T)": 276.8}, "agreement": "The 5 values agree on its sign. They span 10 kJ/mol, or 4% of ωB97M-V's.", "its_parts_kJ_per_mol": {"ωB97M-V electronic energy": 309.1, "spin–orbit shift": -31.7, "PBE0-D3(BJ) zero-point energy": -2.1, "heating to 298 K": 0.5}, "PBE0-D3(BJ)_entropy_at_298_K_J_per_mol_K": 138, "ωB97M-V_Gibbs_energy_at_1_bar_kJ_per_mol": {"298 K": 235, "500 K": 205, "700 K": 175}, "D3(BJ)_dispersion's_part_of_PBE0's_value_kJ_per_mol": 5.1}, "the_broken_bond_in_PBE0-D3(BJ)": {"ligand": "I", "distances_Å": {"Cd–I": 2.579}, "bond_order": 0.57, "relaxed_force_constant_N_per_m": 164, "ligand's_intrinsic_charge_e": -0.58, "ligand's_Bader_charge_e": -0.39, "electronic_energy_to_part_the_unrelaxed_fragments_kJ_per_mol": 312, "their_relaxation_afterwards_kJ_per_mol": {"the rest": -4, "the ligand": 0}}, "ceilings_on_the_rate": {"method": "A rough ceiling, as no path was searched: the equilibrium constant, times the rate at which the two products would rejoin if every collision of hard spheres 5 Å across did so, and at most kT/h. A barrier to rejoining, a change of spin or the need to line up makes the real rate lower, perhaps by powers of ten. It's the forward rate alone, in the high-pressure limit, so a small molecule at a reactor's pressure can be far slower, and a surface far faster. The rates aren't checked against measurements, and an error of 10 kJ/mol changes one 8-fold at 300 °C. The methods share their entropies, whose error can be tenfold too, and isn't in the spread.", "200 °C": {"log10_of_the_rate_per_s": {"ωB97M-V": -13.5, "PBE0-D3(BJ)": -13.4, "r²SCAN-D4": -13.1, "ωB97M(2)": -14.3, "CCSD(T)": -13.6}, "spread_across_methods_in_powers_of_ten": 1.2, "in_ωB97M-V": {"set_by": "the products' parting", "ΔH_kJ_per_mol": 275, "log10_of_the_prefactor_of_exp(−ΔH/RT)_per_s": 16.9}}, "300 °C": {"log10_of_the_rate_per_s": {"ωB97M-V": -8.1, "PBE0-D3(BJ)": -8.1, "r²SCAN-D4": -7.8, "ωB97M(2)": -8.8, "CCSD(T)": -8.2}, "spread_across_methods_in_powers_of_ten": 1.0, "in_ωB97M-V": {"set_by": "the products' parting", "ΔH_kJ_per_mol": 275, "log10_of_the_prefactor_of_exp(−ΔH/RT)_per_s": 16.9}}, "400 °C": {"log10_of_the_rate_per_s": {"ωB97M-V": -4.4, "PBE0-D3(BJ)": -4.4, "r²SCAN-D4": -4.1, "ωB97M(2)": -4.9, "CCSD(T)": -4.4}, "spread_across_methods_in_powers_of_ten": 0.8, "in_ωB97M-V": {"set_by": "the products' parting", "ΔH_kJ_per_mol": 274, "log10_of_the_prefactor_of_exp(−ΔH/RT)_per_s": 16.9}}}, "species": [{"species": "CdI2", "name": "cadmium diiodide", "formula": "CdI2", "spin": "singlet", "starts_relaxed": {"by the learned potential": 8, "by DFT, until clearly higher": 3}, "in_PBE0-D3(BJ)": {"bonds_to_the_centre": [{"ligand": "I", "count": 2, "distances_Å": {"Cd–I": 2.579}, "bond_order": 0.57, "relaxed_force_constant_N_per_m": 164, "ligand's_intrinsic_charge_e": -0.58}], "angles_degrees": {"I–Cd–I": [180]}, "centre's_charge_e": {"intrinsic": 1.16, "Bader": 0.78}, "dipole_moment_D": 0.0, "highest_filled_level_eV": -7.73, "orbital_gap_eV": 5.46, "zero_point_energy_kJ_per_mol": 3.1, "entropy_at_298_K_J_per_mol_K": 316, "strongest_harmonic_infrared_bands_[cm⁻¹,km/mol]": [[266, 32]], "atoms_Å": "Cd 0.000 0.000 0.000; I -1.419 -2.095 -0.496; I 1.419 2.095 0.493"}}, {"species": "CdI", "name": "cadmium monoiodide", "formula": "CdI", "spin": "doublet", "⟨S²⟩_in_ωB97M-V": 0.757, "starts_relaxed": {"by the learned potential": 8, "by DFT, until clearly higher": 1}, "in_PBE0-D3(BJ)": {"bonds_to_the_centre": [{"ligand": "I", "count": 1, "distances_Å": {"Cd–I": 2.688}, "bond_order": 0.59, "relaxed_force_constant_N_per_m": 104, "ligand's_intrinsic_charge_e": -0.65}], "centre's_charge_e": {"intrinsic": 0.65, "Bader": 0.43}, "centre's_intrinsic_spin_population": 0.66, "dipole_moment_D": 3.02, "highest_filled_level_eV": -6.23, "orbital_gap_eV": 2.5, "zero_point_energy_kJ_per_mol": 1.0, "entropy_at_298_K_J_per_mol_K": 273, "strongest_harmonic_infrared_bands_[cm⁻¹,km/mol]": [[172, 11]], "atoms_Å": "Cd 0.000 0.000 0.000; I -2.647 -0.219 -0.413"}}, {"species": "I", "name": "iodine atom", "formula": "I", "smiles": "[I]", "spin": "doublet", "⟨S²⟩_in_ωB97M-V": 0.753}], "run_times": ["search over shapes, conformers and spins, with the learned potential OrbMol-v2, 2 runs (2 to 3 atoms): 10 s each on 4 vCPUs (AMD EPYC).", "PBE0-D3(BJ) relaxations and vibrations, in the DFT code, 3 runs (1 to 3 atoms): 6 to 276 s each on 4 vCPUs (AMD EPYC).", "single points in four functionals, with PBE0's charges and bond orders, in the DFT code, 3 runs (1 to 3 atoms): 7 to 102 s each on 4 vCPUs (AMD EPYC).", "PBE0 single points without and with spin–orbit coupling, in the DFT code, 3 runs (1 to 3 atoms): 4 to 27 s each on 4 vCPUs (AMD EPYC).", "CCSD(T) in a triple-zeta basis, and MP2 in a quadruple-zeta one, in the DFT code, 2 runs (2 to 3 atoms): 16 to 22 s each on 8 vCPUs (AMD EPYC).", "CCSD(T) in a triple-zeta basis, and MP2 in a quadruple-zeta one, in the DFT code (1 atoms): 5 s on 4 vCPUs (AMD EPYC).", "PBE0-D3(BJ) single points of the two unrelaxed fragments, in the DFT code (2 atoms): 12 s on 4 vCPUs (AMD EPYC)."]}